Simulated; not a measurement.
{"series": "Loss of a proton from In(III) with n × pyrazole, at a net charge of +3", "what_changes": "the number of ligands, n", "about": "These values are gathered from the members' own records, and the series may have further members that aren't given here. A pair of members is compared in the methods that have both. The methods disagree on it if two put it in opposite orders, each by more than any stated margin, and it's otherwise too close to tell if one is within that margin. Signs are counted likewise. A percentage is null where the mean size is within the margin. Agreement between methods doesn't show that they're right.", "quantities": [{"quantity": "pKa, with 12 outer waters", "methods_and_checks": ["Single points in def2-TZVPD and SMD water, with any CCSD(T) in a local approximation (DLPNO) and near its basis limit, on B3LYP-D4's structures and vibrations of the lowest forms that a learned potential proposed, at 25 °C. Any CCSD(T) has ωB97M-V's outer waters. All methods share their arrangements, which scatter by about 6 kJ/mol a solute, so small differences between members may be chance. Against 183 pKa values of complexes and oxoacids that were measured, or follow from measured constants, ωB97M-V's values with 12 outer waters were 1.6 powers of ten off on average (26% of their mean size), with a mean error of −0.3. The other methods' average misses were: PBE0-D3(BJ) 2.2, r²SCAN-D4 2.6, CCSD(T) 2.1 (on 81). Between like-charged cases that differ only in the ion or the ligand, the 1548 changes were off by 55% of their measured mean size, and 90% of the 1221 of a power of ten or more had the right sign. Within one oxidation state, the 563 changes were off by 80% of their measured mean size, and 85% of the 362 of a power of ten or more had the right sign. The check of ωB97M-V, whose marks were 2 powers of ten, 50% and 85%, was missed. "], "members": [{"member": "n = 1", "note": "[In(C₃H₄N₂)(H₂O)₅]³⁺ ⇌ [In(C₃H₄N₂)(OH)(H₂O)₄]²⁺ + H⁺. Its record lists a doubt.", "ωB97M-V": 1.7, "PBE0-D3(BJ)": 1.3, "r²SCAN-D4": 0.7, "CCSD(T)": 1.2}, {"member": "n = 2", "note": "[In(C₃H₄N₂)₂(H₂O)₄]³⁺ ⇌ [In(C₃H₄N₂)₂(OH)(H₂O)₃]²⁺ + H⁺.", "ωB97M-V": 1.9, "PBE0-D3(BJ)": 0.2, "r²SCAN-D4": -0.2}], "agreement": {"margin": 0.5, "all methods": {"on_each_member's_sign": {"agree": 1, "disagree": 0, "too_close_to_tell": 1}, "on_each_pair's_order": {"agree": 0, "disagree": 0, "too_close_to_tell": 1}}, "PBE0-D3(BJ) against ωB97M-V": {"on_each_member's_sign": {"agree": 1, "disagree": 0, "too_close_to_tell": 1}, "on_each_pair's_order": {"agree": 0, "disagree": 0, "too_close_to_tell": 1}, "mean_difference": -1.05, "mean_absolute_difference_as_percent_of_the_mean_size": 58.3, "mean_absolute_difference_in_changes_between_members_as_percent_of_their_mean_size": null}, "r²SCAN-D4 against ωB97M-V": {"on_each_member's_sign": {"agree": 1, "disagree": 0, "too_close_to_tell": 1}, "on_each_pair's_order": {"agree": 0, "disagree": 0, "too_close_to_tell": 1}, "mean_difference": -1.55, "mean_absolute_difference_as_percent_of_the_mean_size": 86.1, "mean_absolute_difference_in_changes_between_members_as_percent_of_their_mean_size": null}}}, {"quantity": "pKa, with no outer waters", "methods_and_checks": ["Single points in def2-TZVPD and SMD water, with any CCSD(T) in a local approximation (DLPNO) and near its basis limit, on B3LYP-D4's structures and vibrations of the lowest forms that a learned potential proposed, at 25 °C. Each species' form was chosen by ωB97M-V, allowing for outer waters, and so needn't be its lowest without them, or in another method. Against 184 pKa values of complexes and oxoacids that were measured, or follow from measured constants, ωB97M-V's values with no outer waters were 3.7 powers of ten off on average (61% of their mean size), with a mean error of −1.6. The other methods' average misses were: PBE0-D3(BJ) 3.7, r²SCAN-D4 3.6, LC-ωPBE-D3(BJ) 3.8, CCSD(T) 4.3 (on 98). Between like-charged cases that differ only in the ion or the ligand, the 1583 changes were off by 91% of their measured mean size, and 87% of the 1256 of a power of ten or more had the right sign. Within one oxidation state, the 564 changes were off by 118% of their measured mean size, and 85% of the 363 of a power of ten or more had the right sign. The check of ωB97M-V, whose marks were 2 powers of ten, 50% and 85%, was missed. "], "members": [{"member": "n = 1", "note": "[In(C₃H₄N₂)(H₂O)₅]³⁺ ⇌ [In(C₃H₄N₂)(OH)(H₂O)₄]²⁺ + H⁺. Its record lists a doubt.", "ωB97M-V": -2.6, "PBE0-D3(BJ)": 0.0, "r²SCAN-D4": -1.6, "LC-ωPBE-D3(BJ)": 0.5, "CCSD(T)": -1.5}, {"member": "n = 2", "note": "[In(C₃H₄N₂)₂(H₂O)₄]³⁺ ⇌ [In(C₃H₄N₂)₂(OH)(H₂O)₃]²⁺ + H⁺.", "ωB97M-V": -1.2, "PBE0-D3(BJ)": 1.4, "r²SCAN-D4": -0.2, "LC-ωPBE-D3(BJ)": 2.0}], "agreement": {"margin": 0.5, "all methods": {"on_each_member's_sign": {"agree": 0, "disagree": 1, "too_close_to_tell": 1}, "on_each_pair's_order": {"agree": 1, "disagree": 0}}, "PBE0-D3(BJ) against ωB97M-V": {"on_each_member's_sign": {"agree": 0, "disagree": 1, "too_close_to_tell": 1}, "on_each_pair's_order": {"agree": 1, "disagree": 0}, "mean_difference": 2.6, "mean_absolute_difference_as_percent_of_the_mean_size": 136.8, "mean_absolute_difference_in_changes_between_members_as_percent_of_their_mean_size": 0.0}, "r²SCAN-D4 against ωB97M-V": {"on_each_member's_sign": {"agree": 1, "disagree": 0, "too_close_to_tell": 1}, "on_each_pair's_order": {"agree": 1, "disagree": 0}, "mean_difference": 1.0, "mean_absolute_difference_as_percent_of_the_mean_size": 52.6, "mean_absolute_difference_in_changes_between_members_as_percent_of_their_mean_size": 0.0}, "LC-ωPBE-D3(BJ) against ωB97M-V": {"on_each_member's_sign": {"agree": 0, "disagree": 1, "too_close_to_tell": 1}, "on_each_pair's_order": {"agree": 1, "disagree": 0}, "mean_difference": 3.15, "mean_absolute_difference_as_percent_of_the_mean_size": 165.8, "mean_absolute_difference_in_changes_between_members_as_percent_of_their_mean_size": 7.1}}}]}